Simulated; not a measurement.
{"formula": "Hf3Fe4Ge2Si2", "space_group": "Immm", "property": "relaxed structure and formation energy", "method": {"name": "r²SCAN", "program": "dft", "known_error": "On magnetic metals in our tests, it missed measured formation enthalpies by 0.08 eV per atom and volumes by 2% on average. Its competing phases and elements may have used any of our builds. Put on one zero, their energies agreed within 0.13 meV per atom in nine of ten, but about one magnetic run in fifty ended in another state."}, "notes": ["A learned potential took the relaxation's first steps, and DFT finished it. No distortion of lower symmetry was looked for, except any that an order of spins or orbitals brings, so the crystal may be unstable against one.", "The values with spin–orbit coupling rest on a further run, with no atom moved and the spins started along c. All the others leave it out.", "The hull is built from a list of measured and predicted phases of these elements, in the same method. Most of those were relaxed by a learned potential and then loosely by DFT, which in a few left the potential's cell as it was.", "In our tests the cohesive energies of 22 transition metals missed by 0.4 eV per atom on average, and a compound carries its elements' errors in proportion.", "The states at the Fermi level are averaged over about 0.1 eV.", "A label such as Hf1 counts that element's sites, in the structure's order.", "Our list of phases has no other structure of this formula, so none was compared.", "r²SCAN puts the magnetic metals Cr, Fe and Co too low in energy beside many of their compounds, so one that has been made can seem unstable, most of all where that element is among its competing phases. In our tests, the formation energies of CoSb, Co₂P, Zr₂Co, HfCo₂, FeGe, FeSi and Cr₃Si lay about 0.1 to 0.2 eV per atom above measured ones, but those of Pt's alloys with Cr or Fe (CrPt₃, FePt, FePt₃ and Fe₃Pt) lay about as far below.", "r²SCAN can give a metal moments that are too large, or that the real one lacks, and can choose the wrong order."], "caution": "Some of these results are doubtful; see the notes after them.", "structure": {"cell": {"a": 3.859, "b": 6.55, "c": 12.853}, "sites": [["Hf", "2a", 0, 0, 0], ["Hf", "4j", 0.5, 0, 0.3727], ["Fe", "8l", 0, 0.3125, 0.322], ["Ge", "4h", 0, 0.1996, 0.5], ["Si", "4i", 0, 0, 0.2208]], "relaxed_in": "r²SCAN", "before_relaxation": {"source": "a calculated one from the Open Quantum Materials Database", "space_group": "Immm", "cell": {"a": 3.81, "b": 6.558, "c": 12.828}, "sites": [["Hf", "2a", 0, 0, 0], ["Hf", "4j", 0.5, 0, 0.3714], ["Fe", "8l", 0, 0.3067, 0.3205], ["Ge", "4h", 0, 0.2004, 0.5], ["Si", "4i", 0, 0, 0.2177]]}}, "values": {"formation_energy_eV_per_atom": -0.523, "energy_above_hull_meV_per_atom": 24, "cohesive_energy_eV_per_atom": 5.51, "band_gap_eV": 0.0, "states_at_fermi_level_per_eV_per_atom": 0.49, "unenhanced_sommerfeld_coefficient_mJ_per_K2_per_mol_of_atoms": 1.16, "density_g_per_cm3": 9.82, "volume_Å3_per_atom": 14.77, "magnetic_order": "antiferromagnetic", "kind_of_order_is_decided_in_this_method": true, "net_moment_μB_per_formula_unit": 0.0, "formation_energy_with_spin_orbit_eV_per_atom": -0.523, "band_gap_with_spin_orbit_eV": 0.0, "states_at_fermi_level_with_spin_orbit_per_eV_per_atom": 0.5, "dimensions_of_bonding": 3, "is_polar": false, "nearest_neighbours_Å": {"Fe–Si": 2.35, "Fe–Ge": 2.4, "Hf–Si": 2.74, "Hf–Ge": 2.76}, "neighbours": {"Hf1": "4 Ge at 2.76 Å, 2 Si at 2.84 Å, 8 Fe at 3.24 Å and 4 Hf at 3.66 Å", "Hf2": "2 Si at 2.74 Å, 6 Fe (2 at 2.79 and 4 at 2.89 Å), 4 Ge at 2.85 Å and 3 Hf (1 at 3.27 and 2 at 3.66 Å) [2 more Si at 3.49 Å]", "Fe": "3 Si (2 at 2.35 and 1 at 2.43 Å), 1 Ge at 2.40 Å, 3 Fe (1 at 2.46 and 2 at 2.80 Å) and 5 Hf (1 at 2.79, 2 at 2.89 and 2 at 3.24 Å)", "Ge": "2 Fe at 2.40 Å, 1 Ge at 2.62 Å and 6 Hf (2 at 2.76 and 4 at 2.85 Å)", "Si": "6 Fe (4 at 2.35 and 2 at 2.43 Å) and 3 Hf (2 at 2.74 and 1 at 2.84 Å)"}, "shortest_distances_of_other_pairs_Å": {"Ge–Si": 3.82, "Si–Si": 3.86}, "lowest_mixture_of_other_formulas": [{"formula": "HfFeGe", "space_group": "Pnma", "share_of_atoms": 0.545, "formation_energy_eV_per_atom": -0.557, "structure_is_from": "our own calculations"}, {"formula": "HfFe2Si2", "space_group": "Pbcm", "share_of_atoms": 0.455, "formation_energy_eV_per_atom": -0.535, "structure_is_from": "the Materials Project"}], "energy_above_that_mixture_meV_per_atom": 24}, "notes_on_the_results": {"notes": ["The formation energy is relative to hcp Hf, ferromagnetic bcc Fe, diamond Ge and diamond Si.", "In its magnetic order, a distortion shifts atoms by up to 0.03 Å, which is averaged out in the structure that is given."]}, "run_times": {"relaxation_and_ground_state": ["The learned potential PET-OMat, first guess at the structure, which DFT may not use (11 atoms): 11 s on 4 vCPUs (AMD EPYC).", "r²SCAN single point, 10 runs (11 atoms): from 13 s (192 k-points, light settings) to 40 s (192 k-points, spin-polarised, light settings) on 4 vCPUs (AMD EPYC), summing to 4.2 min.", "r²SCAN single point, 21 runs (spin-polarised): from 9 s (11 atoms, 192 k-points, light settings) to 64 s (22 atoms, 288 k-points) on 16 vCPUs, summing to 8.8 min.", "r²SCAN relaxation, 6 runs (spin-polarised): from 22 s (11 atoms, 240 k-points, 6 steps) to 88 s (22 atoms, 5×5×5 k-mesh, 8 steps) on 16 vCPUs (AMD EPYC), summing to 5.0 min.", "r²SCAN single point with band energies (22 atoms, 288 k-points, bands at 241 k-points, spin-polarised): 2.8 min on 16 vCPUs (AMD EPYC).", "r²SCAN single point with density of states (22 atoms, 4×4×4 k-mesh, 8×8×8 k-mesh for the density of states, spin-polarised): 76 s on 16 vCPUs (AMD EPYC).", "r²SCAN+SOC single point with density of states (22 atoms, 4×4×4 k-mesh, 8×8×8 k-mesh for the density of states): 3.6 min on 16 vCPUs (AMD EPYC).", "Together these used 6.0 vCPU-hours."]}}